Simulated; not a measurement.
{"formula": "BaMgS2", "space_group": "Pmmn", "property": "spin–orbit splittings at the band edges", "method": {"name": "r²SCAN with spin–orbit coupling", "program": "dft", "known_error": "In our tests on 11 semiconductors with no atom heavier than tellurium, r²SCAN's split-off energies were typically 5% under the measured ones (in Carrier and Wei, arXiv:cond-mat/0403409), while its gaps are usually too narrow, and its spin splittings have had only one test against measurement (Sakano et al., arXiv:1205.3005)."}, "notes": ["The bands, and so the gap, were made self-consistent with spin–orbit coupling, with no atom moved.", "The crystal has an inversion, which with time reversal keeps every level twofold, so no band's spins are split.", "The remaining notes are on the crystal's structure and ground state.", "The gap in r²SCAN+rVV10 is typically 20 to 30% too narrow, by our tests."], "structure": {"origin_choice": 2, "cell": {"a": 4.22, "b": 5.037, "c": 9.474}, "sites": [["Ba", "2a", 0.25, 0.25, 0.1738], ["Mg", "2a", 0.25, 0.25, 0.5869], ["S", "2a", 0.25, 0.25, 0.8474], ["S", "2b", 0.25, 0.75, 0.5609]], "relaxed_in": "r²SCAN+rVV10", "starting_structure": "a calculated one from the Open Quantum Materials Database"}, "values": {"r²SCAN_gap_without_the_coupling_eV": 2.68, "r²SCAN_gap_with_the_coupling_eV": 2.68, "valence_top_at": "Γ", "conduction_bottom_at": "Γ", "valence_spin_splitting_meV": 0, "valence_spin_splitting_coefficient_α_eV_Å": 0, "conduction_spin_splitting_meV": 0, "conduction_spin_splitting_coefficient_α_eV_Å": 0}, "ground_state": {"method": "r²SCAN+rVV10", "program": "dft", "energy_above_hull_meV_per_atom": 18, "magnetic_order": "none"}, "notes_on_the_results": {"notes": ["Without the coupling, neither edge is a threefold level that lies clear of the other bands, so no split-off energy is given."]}, "run_times": {"this_property": ["r²SCAN single point, 2 runs (8 atoms): 5 s (48 k-points) and 9 s (210 k-points) on 4 vCPUs (AMD EPYC).", "r²SCAN single point with band energies, 2 runs (8 atoms, 48 k-points): 6 s (bands at 4 k-points) and 9 s (bands at 86 k-points) on 4 vCPUs (AMD EPYC).", "r²SCAN+SOC single point with band energies (8 atoms, 48 k-points, with a search for the band edges over many further k-points): 7 s on 16 vCPUs (AMD EPYC).", "Together these used 3.8 vCPU-minutes."]}}